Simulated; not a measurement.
{"material": "R-3m Sb(0001) on P-6m2 NbN(10-11)", "family": "joints between two conductors", "design": {"substrate": "NbN P-6m2", "film": "Sb", "fit": 1}, "method": "One abrupt interface between two stoichiometric slabs in vacuum, at 0 K, with the film strained to the substrate. Indices are on the axes of each space group's standard setting. Each crystal was relaxed beforehand in r²SCAN+rVV10 in VASP. The learned potential PET-MAD ranked its faces and endings, and with D3 chose the arrangement, and but for magnetic metals and some other magnets set the film's thinning and inner displacements and each slab's far face, which DFT holds as they are. r²SCAN+rVV10 in our DFT code (PAW, 480 eV, dipole correction) relaxed up to 6 Å on each side of the interface, and the same atoms of each slab alone, for up to three pairs of endings. The values are those of the pair with the highest work of separation less the cost of its two cuts, which is the potential's less what the bare slabs gain in DFT.", "check_against_measurements": {"summary": "The works were compared with published values for 30 pairs. The 6 pairs of solid elements, whose values rest on estimated surface energies, were 0.27 J/m² off (root mean square), but the 24 of a metal on a carbide, nitride or boride, mostly measured as liquid drops and then raised by 28% (the median by which the solid metals' calculated surface energies exceed their liquids' measured surface tensions), were 1.3 J/m² too high on average, and their differences hardly beat predicting none (1.15 against 1.26 J/m²). The work functions of 41 faces, nearly all of elements, were 0.31 eV off, and 0.11 eV too low on average. Works between other compounds, and the distance, are unchecked. About a fifth of the library was added after this comparison: most of its magnets, ordered alloys and semimetals, every crystal of over 24 atoms, and those with Pr, Nd or a noble gas.", "properties": {"work of separation": {"bar": "missed, with an error in a change of 1.18 J/m², against a bar of 0.45 and 1.44 for predicting no change", "least_change_taken_as_resolved": "1.45 J/m²"}, "contact potential": {"bar": "missed, with an error in a change of 0.41 eV, against a bar of 0.30 and 0.82 for predicting no change", "least_change_taken_as_resolved": "0.45 eV"}}}, "warnings": ["Nothing tests how far the two crystals would react in time, or whether this interface could be grown. Other faces, endings or oxygen contents can give very different values."], "caution": "Some of these results are doubtful; see the notes after them.", "substrate": {"formula": "NbN", "space_group": "P-6m2", "lattice_lengths_A": [2.948, 2.948, 2.873], "face": "(10-11)", "cells_in_the_ending": 1, "outer_planes_before_relaxing": "Nb, N at 0.3 Å, Nb at 1.9 Å, N at 2.2 Å", "on_the_relaxed_bare_face": "each element's outermost atom lies at a depth of 0.0 Å for Nb and 0.3 Å for N", "bare_work_function_eV": 3.65}, "film": {"formula": "Sb", "space_group": "R-3m", "lattice_lengths_A": [4.33, 4.33, 11.337], "face": "(0001)", "cells_in_the_ending": 1, "outer_planes_before_relaxing": "Sb, Sb at 1.5 Å", "note": "The lattice lengths are the unstrained crystal's, and the bare levels the strained film's.", "bare_work_function_eV": 4.49}, "fit": "4 cells of Sb(0001) on 6 of NbN(10-11), with [10-10] along [10-1-2], in 68.0 Å² and 116 atoms; the film is strained by +2.5% and +2.1% in the plane and −3.1% along its normal", "values": {"work_of_separation_J_per_m2": 2.22, "shortest_distance_across_A": 2.88, "contact_potential_eV": 0.84}, "standard_errors": {}, "definitions": {"work_of_separation_J_per_m2": "The energy to part the interface into two relaxed slabs, with the film still strained.", "shortest_distance_across_A": "The shortest distance between an atom of the substrate and one of the film.", "contact_potential_eV": "The film's work function less the substrate's, on the bare faces that join."}, "search": ["the learned potential PET-MAD, with D3's dispersion, relaxed 32 placings, and has a work of separation of 2.31 J/m² for this one", "NbN ends, before relaxing and in one cell of its face, in Nb, N at 0.3 Å, Nb at 1.9 Å, N at 2.2 Å", "Sb ends, before relaxing and in one cell of its face, in Sb, Sb at 1.5 Å"], "other_endings": [], "bonding": "shortest distance across 2.88 Å (Sb–Nb, the film's atom first); contacts within 1.17 times their covalent radii and 0.7 Å of both atoms' shortest: Sb–Nb 20.6 per nm² at 2.88–3.53 Å", "structure": {"cell_A": [[0.0, 7.687, 0.0], [-8.844, 0.0, 0.0], [0.0, 0.0, 40.32]], "symbols": "N Nb N Nb N Nb N Nb N Nb N Nb N Nb N Nb N Nb N Nb N Nb N Nb N Nb N Nb N Nb N Nb N Nb N Nb N Nb N Nb N Nb N Nb N Nb N Nb N Nb N Nb N Nb N Nb N Nb N Nb N Nb N Nb N Nb N Nb N Nb N Nb N Nb N Nb N Nb N Nb N Nb N Nb Sb Sb Sb Sb Sb Sb Sb Sb Sb Sb Sb Sb Sb Sb Sb Sb Sb Sb Sb Sb Sb Sb Sb Sb Sb Sb Sb Sb Sb Sb Sb Sb", "substrate_atoms": 84, "positions_from_the_learned_potential_A": [[-4.42, 6.73, 6.88], [-5.89, 5.25, 7.12], [-4.42, 4.69, 8.7], [-4.42, 6.88, 9.0], [-5.9, 6.38, 10.61], [-4.42, 4.75, 10.93], [-5.9, 4.24, 12.52], [-5.9, 6.44, 12.84], [-4.42, 5.94, 14.43], [-5.9, 4.29, 14.75], [-5.9, 7.64, 16.35], [-4.42, 5.99, 16.69], [-5.89, 5.5, 18.16], [-7.4, 3.87, 18.58], [-2.95, 2.88, 6.88], [-4.42, 1.41, 7.12], [-2.95, 0.85, 8.7], [-2.95, 3.04, 9.0], [-4.42, 2.54, 10.61], [-2.95, 0.9, 10.93], [-4.42, 0.39, 12.52], [-4.42, 2.6, 12.84], [-2.95, 2.09, 14.42], [-4.42, 0.45, 14.75], [-4.43, 3.8, 16.36], [-2.95, 2.16, 16.67], [-4.43, 1.66, 18.15], [-5.9, 7.69, 18.59], [-1.47, 6.73, 6.88], [-2.94, 5.25, 7.12], [-1.47, 4.69, 8.7], [-1.47, 6.88, 9.0], [-2.95, 6.38, 10.61], [-1.47, 4.75, 10.93], [-2.95, 4.24, 12.52], [-2.95, 6.44, 12.84], [-1.48, 5.94, 14.42], [-2.95, 4.3, 14.74], [-2.95, 7.65, 16.35], [-1.48, 6.01, 16.67], [-2.94, 5.51, 18.19], [-4.41, 3.84, 18.59], [-8.84, 2.88, 6.88], [-1.47, 1.41, 7.12], [-8.84, 0.85, 8.7], [-8.84, 3.04, 9.0], [-1.47, 2.54, 10.61], [-8.84, 0.9, 10.93], [-1.47, 0.39, 12.52], [-1.47, 2.6, 12.84], [-0.0, 2.1, 14.42], [-1.47, 0.45, 14.74], [-1.48, 3.81, 16.33], [-8.84, 2.17, 16.67], [-1.47, 1.7, 18.15], [-2.92, 0.03, 18.58], [-7.37, 6.73, 6.88], [-8.84, 5.25, 7.12], [-7.37, 4.69, 8.7], [-7.37, 6.88, 9.0], [-8.84, 6.38, 10.61], [-7.37, 4.75, 10.93], [-0.0, 4.24, 12.52], [-8.84, 6.44, 12.84], [-7.37, 5.94, 14.42], [-0.0, 4.3, 14.74], [-0.0, 7.66, 16.33], [-7.37, 6.0, 16.67], [-0.01, 5.54, 18.15], [-1.46, 3.88, 18.58], [-5.9, 2.88, 6.88], [-7.36, 1.41, 7.12], [-5.9, 0.85, 8.7], [-5.89, 3.04, 9.0], [-7.37, 2.54, 10.61], [-5.9, 0.9, 10.93], [-7.37, 0.39, 12.52], [-7.37, 2.6, 12.84], [-5.9, 2.09, 14.43], [-7.37, 0.45, 14.74], [-7.37, 3.8, 16.35], [-5.9, 2.15, 16.69], [-7.38, 1.67, 18.19], [-0.01, 0.04, 18.58], [-6.27, 0.7, 33.44], [-8.48, 7.1, 31.99], [-6.27, 5.82, 29.71], [-8.48, 4.54, 28.26], [-8.48, 7.1, 26.07], [-6.25, 5.85, 24.63], [-6.15, 0.67, 22.59], [-7.46, 6.5, 20.77], [-1.85, 0.7, 33.44], [-4.06, 7.1, 31.99], [-1.85, 5.82, 29.71], [-4.06, 4.54, 28.26], [-4.06, 7.1, 26.07], [-1.87, 5.79, 24.6], [-1.34, 7.62, 21.14], [-4.3, 6.85, 20.92], [-8.48, 4.54, 33.44], [-1.84, 3.26, 31.99], [-8.48, 1.98, 29.71], [-1.85, 0.7, 28.26], [-1.85, 3.26, 26.07], [-8.46, 1.95, 24.59], [-0.16, 3.86, 21.15], [-2.82, 2.64, 20.79], [-4.06, 4.54, 33.44], [-6.27, 3.26, 31.99], [-4.06, 1.98, 29.71], [-6.27, 0.7, 28.26], [-6.27, 3.26, 26.07], [-4.08, 2.01, 24.63], [-4.17, 4.5, 22.58], [-6.04, 3.01, 20.93]], "relaxed_positions_A": [[-4.42, 6.73, 6.88], [-5.89, 5.25, 7.12], [-4.42, 4.69, 8.7], [-4.42, 6.88, 9.0], [-5.9, 6.38, 10.61], [-4.42, 4.75, 10.93], [-5.9, 4.24, 12.52], [-5.9, 6.44, 12.84], [-4.42, 5.93, 14.43], [-5.9, 4.29, 14.74], [-5.9, 7.63, 16.36], [-4.42, 5.98, 16.66], [-5.9, 5.49, 18.14], [-7.41, 3.85, 18.58], [-2.95, 2.88, 6.88], [-4.42, 1.41, 7.12], [-2.95, 0.85, 8.7], [-2.95, 3.04, 9.0], [-4.42, 2.54, 10.61], [-2.95, 0.9, 10.93], [-4.42, 0.39, 12.52], [-4.42, 2.6, 12.84], [-2.95, 2.09, 14.43], [-4.42, 0.45, 14.74], [-4.42, 3.79, 16.36], [-2.95, 2.14, 16.65], [-4.42, 1.65, 18.14], [-5.9, 7.66, 18.56], [-1.47, 6.73, 6.88], [-2.94, 5.25, 7.12], [-1.47, 4.69, 8.7], [-1.47, 6.88, 9.0], [-2.95, 6.38, 10.61], [-1.47, 4.75, 10.93], [-2.95, 4.24, 12.52], [-2.95, 6.44, 12.84], [-1.47, 5.93, 14.42], [-2.95, 4.29, 14.74], [-2.95, 7.64, 16.34], [-1.48, 6.0, 16.65], [-2.94, 5.5, 18.16], [-4.42, 3.81, 18.56], [-8.84, 2.88, 6.88], [-1.47, 1.41, 7.12], [-8.84, 0.85, 8.7], [-8.84, 3.04, 9.0], [-1.47, 2.54, 10.61], [-8.84, 0.9, 10.93], [-1.47, 0.39, 12.52], [-1.47, 2.6, 12.84], [0.0, 2.09, 14.42], [-1.47, 0.45, 14.74], [-1.47, 3.81, 16.33], [-8.84, 2.15, 16.65], [-1.46, 1.7, 18.13], [-2.91, 0.01, 18.58], [-7.37, 6.73, 6.88], [-8.84, 5.25, 7.12], [-7.37, 4.69, 8.7], [-7.37, 6.88, 9.0], [-8.84, 6.38, 10.61], [-7.37, 4.75, 10.93], [0.0, 4.24, 12.52], [-8.84, 6.44, 12.84], [-7.37, 5.93, 14.43], [-0.0, 4.3, 14.74], [-0.0, 7.65, 16.33], [-7.37, 5.99, 16.65], [-0.01, 5.54, 18.13], [-1.46, 3.88, 18.56], [-5.9, 2.88, 6.88], [-7.36, 1.41, 7.12], [-5.9, 0.85, 8.7], [-5.89, 3.04, 9.0], [-7.37, 2.54, 10.61], [-5.9, 0.9, 10.93], [-7.37, 0.39, 12.52], [-7.37, 2.6, 12.84], [-5.9, 2.09, 14.43], [-7.37, 0.45, 14.74], [-7.37, 3.8, 16.34], [-5.9, 2.14, 16.66], [-7.38, 1.66, 18.16], [-0.02, 0.04, 18.56], [-6.27, 0.77, 33.44], [-8.48, 7.17, 31.99], [-6.27, 5.89, 29.71], [-8.48, 4.61, 28.26], [-8.48, 7.17, 26.07], [-6.25, 5.88, 24.59], [-6.22, 0.8, 22.62], [-7.5, 6.57, 20.84], [-1.85, 0.77, 33.44], [-4.05, 7.17, 31.99], [-1.84, 5.89, 29.71], [-4.06, 4.61, 28.26], [-4.06, 7.17, 26.07], [-1.86, 5.86, 24.57], [-1.39, 7.72, 21.17], [-4.32, 6.97, 20.99], [-8.48, 4.61, 33.44], [-1.84, 3.33, 31.99], [-8.48, 2.05, 29.71], [-1.85, 0.76, 28.26], [-1.85, 3.33, 26.07], [-8.47, 2.01, 24.56], [-0.09, 3.89, 21.17], [-2.82, 2.72, 20.84], [-4.06, 4.61, 33.44], [-6.27, 3.33, 31.99], [-4.06, 2.05, 29.71], [-6.27, 0.76, 28.26], [-6.27, 3.33, 26.07], [-4.08, 2.04, 24.59], [-4.11, 4.65, 22.61], [-6.01, 3.13, 20.99]], "largest_force_eV_per_A": 0.035}, "notes_on_the_results": {"warnings": ["Sb has few states at its Fermi level, which its faces, strain or doping can therefore move, and it's calculated without spin–orbit coupling.", "The joined cell has rearranged, moving an atom of Sb in Sb by 1.5 Å, and another search could end elsewhere.", "The crystals have begun to react or mix, and the values include that. These atoms have lost at least half of their shortest bonds to their own crystal, and are bonded to the other: 2 Sb of Sb (from Sb to Nb)."]}, "run_times": ["structure search with the learned potential PET-MAD and D3 (116 atoms): 145 s on 16 vCPUs (Intel Xeon).", "r²SCAN+rVV10 relaxation of a slab in our DFT code, 3 runs (32 to 116 atoms): 28 to 136 s each on 16 vCPUs (AMD EPYC).", "r²SCAN+rVV10 single point of a slab in our DFT code (116 atoms): 318 s on 60 vCPUs (Intel Xeon).", "r²SCAN+rVV10 single point of a slab in our DFT code, 2 runs (32 to 84 atoms): 53 to 265 s each on 16 vCPUs (AMD EPYC)."]}